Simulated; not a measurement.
{"formula": "FeRu5", "space_group": "Amm2", "property": "relaxed structure and formation energy", "method": {"name": "r²SCAN", "program": "dft", "known_error": "On magnetic metals in our tests, it missed measured formation enthalpies by 0.08 eV per atom and volumes by 2% on average. Its competing phases and elements may have used any of our builds. Put on one zero, their energies agreed within 0.13 meV per atom in nine of ten, but about one magnetic run in fifty ended in another state."}, "notes": ["A learned potential took the relaxation's first steps, and DFT finished it. No distortion of lower symmetry was looked for, except any that an order of spins or orbitals brings, so the crystal may be unstable against one.", "The hull is built from a list of measured and predicted phases of these elements, in the same method. Most of those were relaxed by a learned potential and then loosely by DFT, which in a few left the potential's cell as it was.", "In our tests the cohesive energies of 22 transition metals missed by 0.4 eV per atom on average, and a compound carries its elements' errors in proportion.", "The states at the Fermi level are averaged over about 0.1 eV.", "A label such as Ru1 counts that element's sites, in the structure's order.", "The formation energy is relative to ferromagnetic bcc Fe and hcp Ru.", "Our list of phases has no other structure of this formula, so none was compared.", "r²SCAN puts the magnetic metals Cr, Fe and Co too low in energy beside many of their compounds, so one that has been made can seem unstable, most of all where that element is among its competing phases. In our tests, the formation energies of CoSb, Co₂P, Zr₂Co, HfCo₂, FeGe, FeSi and Cr₃Si lay about 0.1 to 0.2 eV per atom above measured ones, but those of Pt's alloys with Cr or Fe (CrPt₃, FePt, FePt₃ and Fe₃Pt) lay about as far below.", "r²SCAN can give a metal moments that are too large, or that the real one lacks, and can choose the wrong order."], "structure": {"cell": {"a": 4.244, "b": 2.705, "c": 13.862}, "sites": [["Fe", "2a", 0, 0, 0], ["Ru", "2a", 0, 0, 0.3355], ["Ru", "2a", 0, 0, 0.6671], ["Ru", "2b", 0.5, 0, 0.1117], ["Ru", "2b", 0.5, 0, 0.448], ["Ru", "2b", 0.5, 0, 0.78]], "relaxed_in": "r²SCAN", "before_relaxation": {"source": "a calculated one from the Alexandria database", "space_group": "Amm2", "cell": {"a": 4.274, "b": 2.713, "c": 13.996}, "sites": [["Fe", "2a", 0, 0, 0], ["Ru", "2a", 0, 0, 0.3347], ["Ru", "2a", 0, 0, 0.6645], ["Ru", "2b", 0.5, 0, 0.1085], ["Ru", "2b", 0.5, 0, 0.4462], ["Ru", "2b", 0.5, 0, 0.7778]]}}, "values": {"formation_energy_eV_per_atom": 0.052, "energy_above_hull_meV_per_atom": 52, "cohesive_energy_eV_per_atom": 5.97, "band_gap_eV": 0.0, "states_at_fermi_level_per_eV_per_atom": 0.74, "unenhanced_sommerfeld_coefficient_mJ_per_K2_per_mol_of_atoms": 1.74, "density_g_per_cm3": 11.71, "volume_Å3_per_atom": 13.26, "magnetic_order": "antiferromagnetic", "kind_of_order_is_decided_in_this_method": true, "net_moment_μB_per_formula_unit": 0.0, "dimensions_of_bonding": 3, "is_polar": true, "nearest_neighbours_Å": {"Fe–Ru": 2.62, "Ru–Ru": 2.63}, "neighbours": {"Fe": "10 Ru at 2.62 to 2.68 Å and 2 Fe at 2.70 Å [anticuboctahedron]", "Ru1": "10 Ru (6 at 2.63 and 4 at 2.70 Å) and 2 Fe at 2.65 Å [anticuboctahedron]", "Ru2": "10 Ru (4 at 2.63, 2 at 2.64 and 4 at 2.70 Å) and 2 Fe at 2.68 Å [anticuboctahedron]", "Ru3": "2 Fe at 2.63 Å and 10 Ru (4 at 2.63, 2 at 2.64 and 4 at 2.70 Å) [anticuboctahedron]", "Ru4": "4 Fe at 2.62 Å and 8 Ru at 2.63 to 2.70 Å [anticuboctahedron]", "Ru5": "12 Ru at 2.63 to 2.70 Å [anticuboctahedron]"}, "lowest_mixture_of_other_formulas": [{"formula": "Ru", "share_of_atoms": 0.833}, {"formula": "Fe", "share_of_atoms": 0.167}], "energy_above_that_mixture_meV_per_atom": 52}, "run_times": {"relaxation_and_ground_state": ["The learned potential PET-OMat, first guess at the structure, which DFT may not use (6 atoms): 14 s on 4 vCPUs (AMD EPYC).", "r²SCAN single point, 9 runs (6 atoms): from 10 s (120 k-points, spin-polarised) to 46 s (1,080 k-points, spin-polarised) on 4 vCPUs (AMD EPYC), summing to 3.4 min.", "r²SCAN single point, 9 runs (spin-polarised): from 15 s (12 atoms, 270 k-points, light settings) to 55 s (24 atoms, 200 k-points, light settings) on 16 vCPUs (AMD EPYC), summing to 4.2 min.", "r²SCAN relaxation, 2 runs (spin-polarised): 17 s (6 atoms, 480 k-points, 6 steps) and 31 s (12 atoms, 240 k-points, 5 steps) on 16 vCPUs (AMD EPYC).", "r²SCAN single point with band energies (12 atoms, 540 k-points, bands at 374 k-points, spin-polarised): 76 s on 16 vCPUs (AMD EPYC).", "Together these used 1.9 vCPU-hours."]}}